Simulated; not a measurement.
{"formula": "RbCuO", "space_group": "I4/mmm", "property": "Bader charges", "method": {"name": "r²SCAN, with Bader's analysis of the density", "program": "our DFT code", "known_error": "In our tests on over 100 crystals, our DFT code's and VASP's mean charges of an element differed by 0.01 e in the median, and by about 0.3 e at most, in perchlorates, where our DFT code's match a calculation with all the electrons."}, "notes": ["A Bader charge is not an oxidation state: in a salt it's usually smaller, and in an alloy it also counts how the atoms share the space.", "Our own script averages the atoms' charges, and gives any maximum of the density on a bond between two like atoms of a non-metal or metalloid to those atoms.", "The remaining notes are on the crystal's structure and ground state.", "r²SCAN puts Cu's and Ag's filled d levels too high, so such a compound's gap is typically 0.8 to 1.5 eV too narrow, and can close."], "structure": {"cell": {"a": 9.477, "c": 5.822}, "sites": [["Rb", "8i", 0.3047, 0, 0], ["Cu", "8h", 0.3645, 0.3645, 0], ["O", "8j", 0.2286, 0.5, 0]], "relaxed_in": "r²SCAN", "starting_structure": "a calculated one from the Materials Project"}, "values": {"mean_charges_e": {"Rb": 0.81, "Cu": 0.42, "O": -1.23}, "mean_basin_volumes_Å3": {"Rb": 27.5, "Cu": 21.8, "O": 15.4}}, "ground_state": {"method": "r²SCAN", "program": "our DFT code", "energy_above_hull_meV_per_atom": 0, "magnetic_order": "none"}, "notes_on_the_results": {"notes": ["The remaining notes are on the crystal's structure and ground state.", "The crystal's relaxation began in space group I-4m2 with 12 atoms in the primitive cell, and ended within 0.03 Å of the higher symmetry of space group I4/mmm."]}, "run_times": {"this_property": ["Our DFT code, r²SCAN single point with Bader charges (12 atoms, 160 k-points): 22 s on 4 vCPUs (AMD EPYC)."]}}